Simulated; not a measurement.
{"formula": "CaCu5In2", "space_group": "Immm", "property": "optical response and colour of a metal", "method": {"name": "r²SCAN", "program": "dft", "known_error": "In our tests on 21 metals, its reflectance near 633 nm missed the measured one by 4 percentage points in the median, but by 19 to 28 in copper, TiN and AuAl₂, and in an earlier test by 38 in VN."}, "notes": ["The spectrum is that of independent particles, without local fields or spin–orbit coupling. The free electrons' damping isn't calculated, but taken as 0.1 eV. The transitions between bands are smeared by 0.1 eV, and their lifetimes, which would smooth peaks and dips, are left out.", "A reflectance is a flat surface's at normal incidence, and the colour is that of its mirror reflection in daylight. They and ε are means over polarisations. The film is free-standing and has that mean ε, and the sunlight is AM1.5G. The sphere is far smaller than the wavelength, and a value for a range is a mean over photon energy.", "r²SCAN puts the filled d bands of Cu too high, so any transitions from them begin too low, in a true metal by some tenths of an eV.", "The lowest plasmon is taken as the first energy at which ε₁ rises through zero with an ε₂ under 2, or under 5 if that zero is sharp. The strongest peak of energy loss can lie far higher. Over 8 eV ε₁ often grazes zero, so the plasmon can be many eV wide, and another zero could have counted. Its energy hasn't been tested against measurement."], "values": {"unscreened_plasma_energy_of_free_electrons_eV": 6.14, "least_unscreened_plasma_energy_over_polarisations_eV": 5.99, "polarisation_of_plasmon_and_onset": "none, as they are those of the mean ε", "lowest_plasmon_eV": 11.13, "interband_onset_eV": null, "reflectance_percent": {"450 nm": 59, "550 nm": 75, "633 nm": 78, "650 nm": 79}, "permittivity_at_633_nm": {"ε1": -17, "ε2": 10}, "interband_ε2": {"0.5 eV": 91, "0.75 eV": 68, "1 eV": 50, "1.25 eV": 26, "1.5 eV": 16, "2 eV": 9.6, "3 eV": 7.0, "5 eV": 4.5}, "plasmonic_quality_−ε1/ε2_at_633_nm": 1.6, "colour_CIELAB": {"L*": 89, "a*": 1, "b*": 12, "C*": 12}, "sunlight_absorbed_by_an_opaque_piece_percent": 23, "daylight_through_a_10_nm_film_percent": 39, "width_of_hyperbolic_range_eV": 0.0, "absorption_of_a_small_sphere_in_water_um2_per_um3": {"400 to 700 nm": 25, "700 to 1350 nm": 2.4}, "mean_interband_ε2_from_800_to_2500_nm": 46}, "structure": {"cell": {"a": 3.821, "b": 6.591, "c": 11.149}, "sites": [["Ca", "2a", 0, 0, 0], ["Cu", "2d", 0.5, 0, 0.5], ["Cu", "8l", 0, 0.1825, 0.3907], ["In", "4j", 0.5, 0, 0.2524]], "relaxed_in": "r²SCAN", "starting_structure": "a guess, made by putting other elements into a known structure and scaling its cell"}, "ground_state": {"method": "r²SCAN", "program": "dft", "energy_above_hull_meV_per_atom": 159, "magnetic_order": "none"}, "notes_on_the_results": {"notes": ["The free electrons' plasma energy is 6.14 eV (6.0 along a, 6.4 along b and 6.0 along c). With the transitions between bands, the lowest plasmon lies at 11.13 eV, where the mean ε₁ rises through zero and ε₂, with the free electrons' part, is 0.94.", "The mean ε₂ of the transitions between bands is already over 1 at 0.3 eV, the lowest energy that is looked at, so no onset is given. A clear window, in which it stays under 1 just above the plasmon, is looked for only where the plasmon lies under 5 eV.", "At 633 nm, depending on the polarisation, it reflects 79% along a, 82% along b and 74% along c, a contrast of 8 points.", "The absorption of a small sphere of it in water has no strong, clear peak between 0.5 and 5 eV, but rises to 113 μm² per μm³ by 5 eV. The sphere's plasmon needs ε₁ near −3.5 and a small ε₂."]}, "run_times": {"this_property": ["r²SCAN single point with independent-particle optics (8 atoms, 480 k-points, 240-point k-mesh for the optics, 115 bands, k·p interpolation between the k-points): 93 s on 4 vCPUs (AMD EPYC)."]}}